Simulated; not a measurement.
{"formula": "BaHfWN4", "space_group": "P2_1/m", "property": "relaxed structure and formation energy", "method": {"name": "r²SCAN", "program": "dft", "known_error": "On compounds other than oxides and halides in our tests, it missed measured formation enthalpies by 0.06 eV per atom and volumes by 1.6% on average. Its competing phases and elements may have used any of our builds. Put on one zero, their energies agreed within 0.13 meV per atom in nine of ten, but about one magnetic run in fifty ended in another state."}, "notes": ["A learned potential took the relaxation's first steps, and DFT finished it. No distortion of lower symmetry was looked for, except any that an order of spins or orbitals brings, so the crystal may be unstable against one.", "The values with spin–orbit coupling rest on a further run, with no atom moved. All the others leave it out.", "The hull is built from a list of measured and predicted phases of these elements, in the same method. Most of those were relaxed by a learned potential and then loosely by DFT, which in a few left the potential's cell as it was.", "In our tests the cohesive energies of 22 transition metals missed by 0.4 eV per atom on average, and a compound carries its elements' errors in proportion.", "A label such as N1 counts that element's sites, in the structure's order.", "The formation energy is relative to bcc Ba, hcp Hf, bcc W and N₂ molecules.", "Our list of phases has no other structure of this formula, so none was compared.", "The gap in r²SCAN is typically 20 to 30% too narrow, by our tests."], "values": {"formation_energy_eV_per_atom": -1.145, "energy_above_hull_meV_per_atom": 72, "cohesive_energy_eV_per_atom": 6.22, "band_gap_eV": 2.39, "gap_is_direct": true, "least_direct_gap_eV": 2.39, "density_g_per_cm3": 7.81, "volume_Å3_per_atom": 16.87, "magnetic_order": "none", "formation_energy_with_spin_orbit_eV_per_atom": -1.137, "band_gap_with_spin_orbit_eV": 2.39, "least_direct_gap_with_spin_orbit_eV": 2.39, "dimensions_of_bonding": 3, "is_polar": false, "nearest_neighbours_Å": {"W–N": 1.79, "Hf–N": 2.13, "Ba–N": 2.56}, "neighbours": {"Ba": "8 N (2 at 2.56 to 2.69 and 6 at 3.14 to 3.19 Å, the nearest two 124° apart)", "Hf": "6 N at 2.13 to 2.36 Å, 4 W (1 at 2.97, 1 at 3.01 and 2 at 3.36 Å) and 2 Hf at 3.53 Å [distorted HfN₆ trigonal prism]", "W": "4 N (1 at 1.79, 1 at 1.86 and 2 at 1.90 Å) and 4 Hf (1 at 2.97, 1 at 3.01 and 2 at 3.36 Å) [WN₄ tetrahedron, angles 95 to 120°]", "N1": "1 W at 1.79 Å, 1 Hf at 2.21 Å (W–N–Hf 95°) and 1 Ba at 2.56 Å", "N2": "1 W at 1.86 Å, 1 Hf at 2.33 Å (W–N–Hf 90°) and 3 Ba (1 at 2.69 and 2 at 3.19 Å)", "N3": "1 W at 1.90 Å, 2 Hf at 2.13 and 2.36 Å and 2 Ba at 3.14 and 3.18 Å"}, "shortest_distances_of_other_pairs_Å": {"Ba–W": 3.6, "Ba–Hf": 3.72}, "lowest_mixture_of_other_formulas": [{"formula": "Ba2W2N5", "space_group": "C2/m", "share_of_atoms": 0.643, "formation_energy_eV_per_atom": -0.921, "structure_is_from": "Alexandria"}, {"formula": "Hf3N4", "space_group": "Pnma", "share_of_atoms": 0.333, "formation_energy_eV_per_atom": -1.873, "structure_is_from": "the Materials Project"}, {"formula": "N2", "space_group": "Pa-3", "share_of_atoms": 0.024, "formation_energy_eV_per_atom": -0.016, "structure_is_from": "the Materials Project"}], "energy_above_that_mixture_meV_per_atom": 72}, "structure": {"cell": {"a": 5.732, "b": 5.887, "c": 7.403, "beta": 108.99}, "sites": [["Ba", "2e", 0.2188, 0.25, 0.4399], ["Hf", "2e", 0.3211, 0.25, 0.9681], ["W", "2e", 0.7738, 0.25, 0.8477], ["N", "2e", 0.0061, 0.25, 0.0779], ["N", "2e", 0.975, 0.25, 0.6949], ["N", "4f", 0.4579, 0.5124, 0.1746]], "relaxed_in": "r²SCAN", "before_relaxation": {"source": "a calculated one from the Alexandria database", "space_group": "P2_1/m", "cell": {"a": 5.78, "b": 5.928, "c": 7.448, "beta": 108.5}, "sites": [["Ba", "2e", 0.2232, 0.25, 0.4397], ["Hf", "2e", 0.322, 0.25, 0.9671], ["W", "2e", 0.777, 0.25, 0.8489], ["N", "2e", 0.009, 0.25, 0.0786], ["N", "2e", 0.9796, 0.25, 0.6952], ["N", "4f", 0.4556, 0.5122, 0.1726]]}}, "notes_on_the_results": {"notes": ["Through its 8 N, Ba shares faces with 2 Hf, edges with 4 Ba and 3 W, and corners with 2 Ba, 6 Hf and 2 W. Through its 6 N, Hf shares faces with 2 Ba, edges with 2 Hf and 2 W, and corners with 6 Ba and 2 W. Through its 4 N, W shares edges with 3 Ba and 2 Hf, and corners with 2 Ba and 2 Hf.", "No moments survive from a start with parallel spins.", "The band gap is direct, at a point near k = (0.42, 0, −0.08). The valence bands are as high at a point near k = (0.36, 0, −0.15), to within 0.01 eV. The conduction bands are as low at the zone-boundary point k = (0.5, 0, 0), to within 0.01 eV. Here k is in the reciprocal axes of the conventional cell."]}, "run_times": {"relaxation_and_ground_state": ["The learned potential PET-MAD, first guess at the structure, which DFT may not use (14 atoms): 14 s on 4 vCPUs (AMD EPYC).", "r²SCAN single point, 3 runs (14 atoms): from 9 s (24 k-points) to 33 s (160 k-points) on 4 vCPUs (AMD EPYC), summing to 57 s.", "r²SCAN relaxation (14 atoms, 40 k-points, 6 steps): 8 s on 16 vCPUs (AMD EPYC).", "r²SCAN single point with band energies (14 atoms, 40 k-points, bands at 114 k-points): 13 s on 16 vCPUs (AMD EPYC).", "r²SCAN single point with band energies, 2 runs (14 atoms, 40 k-points): 18 s (bands at 50 k-points) and 23 s (bands at 30 k-points) on 4 vCPUs (AMD EPYC).", "r²SCAN+SOC single point with band energies (14 atoms, 24 k-points, bands at 16 k-points): 11 s on 16 vCPUs (AMD EPYC).", "Together these used 16 vCPU-minutes."]}}